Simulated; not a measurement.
{"formula": "ErAgTe2", "space_group": "P-42_1m", "property": "effective masses", "method": {"name": "r²SCAN+rVV10 without spin–orbit coupling or phonons, as the bare bands' conductivity masses, averaged over each edge's carriers at 300 K", "program": "Our DFT code and BoltzTraP2 26.3.1", "known_error": "We have no test with 4f electrons in the core, and in our tests against HSE06 with spin–orbit coupling, r²SCAN's mean masses were 8% off for the electrons of 12 semiconductors and 13% off for the holes of nine, which were mostly too light."}, "notes": ["A carrier's mass is the harmonic mean over directions.", "The distance to the next band is the least at one k-point, among the states within 0.1 eV of the edge.", "Spin–orbit coupling on its heavy atoms can change the masses markedly.", "Real 4f levels, which are left out, can lie within the gap, and then take the place of a band edge.", "Coordinates of k are in the reciprocal axes of the conventional cell.", "The remaining notes are on the crystal's structure and ground state.", "Only estimates put some other structures of this formula higher, so one may still be lower. They rest partly on a stored DFT result in VASP's r²SCAN+rVV10, shifted by a fit to the scale of our DFT code's r²SCAN+rVV10, and partly on a structure that a learned potential relaxed, and DFT didn't.", "Er is calculated as trivalent, with its 4f electrons held in the core, so their moment and levels are left out. Its PAW file is pslibrary's, regenerated with an added f projector that was set by agreement with VASP.", "r²SCAN+rVV10 puts Cu's and Ag's filled d levels too high, so such a compound's gap is typically 0.6 to 1.1 eV too narrow, and can close.", "The ground state's values with spin–orbit coupling are our DFT code's without it, plus the changes that VASP finds in r²SCAN, since our DFT code can't add it with our PAW files that hold 4f electrons in the core."], "structure": {"cell": {"a": 7.056, "c": 4.588}, "sites": [["Ag", "2a", 0, 0, 0], ["Er", "2c", 0, 0.5, 0.1968], ["Te", "4e", 0.2026, 0.7026, 0.7096]], "relaxed_in": "r²SCAN+rVV10", "starting_structure": "a calculated one from the Materials Project"}, "values": {"electron_mass_mₑ": 0.49, "electron_masses_by_direction_mₑ": {"in the ab plane": 0.85, "along c": 0.26}, "electron_density_of_states_mass_mₑ": 0.78, "effective_density_of_conduction_states_at_300_K_per_cm3": 1.7e+19, "conduction_bottom_at": "near k = (0, 0, 0.06)", "distance_to_the_next_conduction_band_eV": 0.03, "hole_mass_mₑ": 0.43, "hole_masses_by_direction_mₑ": {"in the ab plane": 0.48, "along c": 0.35}, "hole_density_of_states_mass_mₑ": 0.42, "effective_density_of_valence_states_at_300_K_per_cm3": 6.7e+18, "valence_top_at": "Γ", "distance_to_the_next_valence_band_eV": 0.16}, "ground_state": {"method": "r²SCAN+rVV10", "program": "our DFT code", "energy_above_hull_meV_per_atom": 0, "magnetic_order_without_4f_moments": "none"}, "run_times": {"this_property": ["Our DFT code, r²SCAN+rVV10 single point with band energies (8 atoms, 48 k-points, bands at 36 k-points): 20 s on 4 vCPUs (AMD EPYC).", "Our DFT code, r²SCAN+rVV10 single point with band energies, 5 runs (8 atoms, 48 k-points): from 12 s (bands at 147 k-points) to 30 s (bands at 320 k-points) on 16 vCPUs (AMD EPYC), summing to 91 s.", "BoltzTraP2, band interpolation and Boltzmann transport (8 atoms, 5 bands, 596 irreducible k-points): 21 s on 4 vCPUs (AMD EPYC).", "Together these used 27 vCPU-minutes."]}}